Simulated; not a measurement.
{"formula": "La3SiO2N3", "space_group": "Fmm2", "property": "piezoelectric response", "method": {"name": "r²SCAN, from the Berry phases and stresses of strained cells, the Born charges and the vibrations at Γ, at 0 K", "program": "dft", "known_error": "In our tests of r²SCAN on three crystals like wurtzite, d₃₃ was 2 to 20% from the measured one, and a soft crystal's coefficients, or those whose electrons' and atoms' parts largely cancel, can be much further off."}, "notes": ["The coefficients are the independent ones of one domain, in Voigt's notation, with x along a and y in the plane of a and b. e is for a held strain, and d for a free crystal. Both change sign in the inverted crystal.", "The remaining notes are on the crystal's structure and ground state.", "The gap in r²SCAN is typically 20 to 30% too narrow, by our tests."], "values": {"largest_longitudinal_e_C_per_m2": 2.27, "largest_longitudinal_d_pC_per_N": 10.1, "largest_shear_d_pC_per_N": 19.4, "size_of_hydrostatic_d_pC_per_N": 9.1, "largest_longitudinal_g_mV_m_per_N": 22.8, "largest_thickness_coupling_k2_percent": 4.6, "largest_shear_thickness_coupling_k2_percent": 4.2, "largest_clamped_film_e31f_C_per_m2": 0.9, "largest_harvesting_figure_GPa": 1.3, "e_C_per_m2": {"e15": 0.05, "e24": -1.69, "e31": -0.82, "e32": -0.97, "e33": -1.98}, "d_pC_per_N": {"d15": 0.8, "d24": -19.4, "d31": -0.2, "d32": -0.3, "d33": -8.6}, "elastic_constants_GPa": {"C11": 227, "C12": 111, "C13": 86.8, "C22": 253, "C23": 101, "C33": 225, "C44": 87.2, "C55": 62.5, "C66": 88.0}}, "structure": {"cell": {"a": 9.701, "b": 11.125, "c": 9.554}, "sites": [["La", "4a", 0, 0, 0], ["La", "4a", 0, 0, 0.3452], ["La", "8b", 0.25, 0.25, 0.417], ["La", "8d", 0.1783, 0, 0.6773], ["Si", "8c", 0, 0.2477, 0.1804], ["O", "8c", 0, 0.1543, 0.5406], ["O", "8d", 0.2424, 0, 0.4273], ["N", "8c", 0, 0.1511, 0.8174], ["N", "16e", 0.1403, 0.1514, 0.1787]], "relaxed_in": "r²SCAN", "starting_structure": "a calculated one from the Materials Project"}, "ground_state": {"method": "r²SCAN", "program": "dft", "energy_above_hull_meV_per_atom": 26, "magnetic_order": "none"}, "notes_on_the_results": {"notes": ["The longitudinal e is largest in size along (x, y, z) = (0.00, 0.62, 0.78), at −2.27 C/m². Of that, +0.14 comes from the electrons with the atoms held, and −2.41 from the atoms' shifts, to which the vibration at 56 cm⁻¹ (75% La and 21% O, by kinetic energy) gives −1.28.", "A plate's most nearly longitudinal thickness vibration has a coupling k² of up to 4.6%, with the plate's normal along c. Along it, the static permittivity with the cell held is 40.7, and the stiffness against stretching is 225 GPa. A shear thickness vibration's k² is up to 4.2%, with the normal along b. Its motion is along (x, y, z) = (0.00, 0.00, 1.00), with an e of 1.69 C/m² in size and a stiffness at zero field of 87.2 GPa. The static permittivity along that normal is 85.3.", "In a film that its substrate holds in the plane, the transverse coefficient e₃₁,f, which is the charge on its faces for a stretch in the plane, is up to 0.90 C/m² in size, with the film's normal along (x, y, z) = (0.00, 0.80, 0.61). With that normal, e₃₁,f is +0.90 C/m² for a stretch along (x, y, z) = (0.00, −0.61, 0.80), against +0.23 for one across that. Of the +0.90, −0.03 comes from the electrons with the atoms held, and +0.93 from the atoms' shifts, to which the vibration at 56 cm⁻¹ (75% La and 21% O, by kinetic energy) gives +2.07. The harvesting figure e₃₁,f²/ε is up to 1.3 GPa, with the normal along (x, y, z) = (0.00, 0.77, 0.64), where the film's relative permittivity is 69.7.", "In size, the largest longitudinal d is 10.1 pC/N, along (x, y, z) = (0.00, 0.64, 0.77). The largest voltage coefficient g of a plate with electrodes on its faces, which is d over the free crystal's permittivity, both along its normal, is 22.8 mV m/N, along c. The largest shear coefficient of any cut is 19.4 pC/N in size, with the field along b, and the shear in a plane that contains the field. The hydrostatic coefficient, which is the polarisation that an equal pressure on all sides gives, is 9.1 pC/N in size. For a field along the polar axis, in whichever sense gives the larger result, the least of the three principal strain coefficients is 0.2 pC/N. That is no further from zero than its error of 0.8 pC/N, so its sign isn't settled."]}, "run_times": {"this_property": ["r²SCAN DFPT Γ-point phonons, permittivity and Born charges with their ground state (18 atoms, 4×4×4 k-mesh, further k-points of its own for the field's response): 3.4 min on 4 vCPUs (Intel Xeon 6975P-C).", "r²SCAN DFPT Γ-point phonons with their ground state (18 atoms, 245 k-points): 2.8 min on 16 vCPUs (Intel Xeon).", "r²SCAN single point with Berry-phase polarisation (18 atoms, 5×5×5 k-mesh): 21 s on 4 vCPUs (AMD EPYC).", "r²SCAN single point with Berry-phase polarisation, 6 runs (18 atoms, 5×5×5 k-mesh): 11 to 16 s each on 16 vCPUs (AMD EPYC), summing to 83 s.", "Together these used 83 vCPU-minutes."]}}